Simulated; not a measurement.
{"formula": "CaHfS3", "space_group": "Pnma", "property": "point defect", "of": {"defect": "Hf vacancy"}, "method": {"name": "r²SCAN supercell at one k-point, searched from several starting structures in PBEsol, corrected for its size, and set against HSE06's band edges", "program": "VASP 6.6.1, with our DFT code for the band edges and the permittivity, and pydefect 0.10.1 for the correction", "known_error": "This sort of defect wasn't checked systematically, but donors' levels deeper than 0.1 eV were 0.4 eV from measured ones on average, and anion vacancies' 0.6 eV; formation energies were 0.5 eV off for Schottky and Frenkel pairs, nearly all in halides, and a like calculation of neutral oxygen vacancies was 0.8 eV off."}, "notes": ["Charges from +4 to −4 were calculated, in a supercell of 60 atoms whose images lie 9.6 Å apart. There, at one mean-value k-point, away from Γ, VASP relaxed 70 defect structures with PBEsol, and then, with r²SCAN, the best at each charge that the defect held. A relaxation stops, often at its first step in the second functional, once it is predicted to gain under 4 meV more in the first or 8 meV in the second, and that gain is counted. One that runs out of steps may have up to 50 meV left. The size correction (after Kumagai and Oba) uses a static permittivity of 32 to 34 by axis.", "The remaining notes are on the crystal's structure and ground state.", "The gap in r²SCAN is typically 20 to 30% too narrow, by our tests."], "caution": "Some of these results are doubtful; see the notes after them.", "values": {"host_band_gap_eV": 2.34, "stable_charges": [4, 2, 0, -4], "further_charges_may_be_stable": true, "transition_levels": [{"charges": "+4/+2", "above_valence_band_eV": 0.21, "below_conduction_band_eV": 2.13}, {"charges": "+2/0", "above_valence_band_eV": 0.52, "below_conduction_band_eV": 1.82}, {"charges": "0/-4", "above_valence_band_eV": 1.13, "below_conduction_band_eV": 1.21}], "formation_energy_with_fermi_level_at_valence_band_top_eV": {"+4": 1.04, "+3": 1.34, "+2": 1.47, "+1": 2.36, "0": 2.51, "-1": 4.2, "-2": 5.27, "-4": 7.01}, "formation_energy_with_fermi_level_in_mid_gap_eV": 2.33, "growth_for_these_energies": {"favours_the_defect": "most", "chemical_potentials_from_elements_at_0_K_eV": {"Hf": -5.27}, "in_equilibrium_with": ["the phases into which the crystal would decompose, in its place", "solid HfS₂ from the Materials Project", "solid HfS₃ from the Materials Project"]}, "opposite_growth": {"chemical_potentials_from_elements_at_0_K_eV": {"Hf": -1.71}, "in_equilibrium_with": ["the phases into which the crystal would decompose, in its place", "solid HfS₂ from the Materials Project", "solid Ca₆HfS₈ (structure by analogy)", "solid CaHf₄S₈ (structure by analogy)"], "adds_to_formation_energy_eV": 3.55}}, "structure": {"cell": {"a": 6.999, "b": 9.562, "c": 6.533}, "sites": [["Ca", "4c", 0.0908, 0.25, 0.4681], ["Hf", "4a", 0, 0, 0], ["S", "4c", 0.4672, 0.25, 0.622], ["S", "8d", 0.1911, 0.5616, 0.6841]], "relaxed_in": "r²SCAN", "starting_structure": "a calculated one from the Materials Project"}, "ground_state": {"method": "r²SCAN", "program": "our DFT code", "energy_above_hull_meV_per_atom": 30, "magnetic_order": "none"}, "notes_on_the_results": {"notes": ["Aligned by the mean electrostatic potential, HSE06's valence-band top lies 0.33 eV below r²SCAN's, and its conduction-band bottom 0.17 eV above r²SCAN's, whose gap is 1.85 eV with the supercell's settings. These values leave out spin–orbit coupling, which narrows the ground state's gap by 0.06 eV. Unless it is said below, a deep level stays put while those edges move, so its depth changes by that edge's shift.", "The level (+4/+2) takes more than one electron at once, but there the charge +3 lies 0.09 eV higher, so near that a negative U isn't shown. The level (+2/0) takes more than one electron at once (negative U), and there the charge +1 lies 0.38 eV higher. The level (0/−4) takes more than one electron at once (negative U), and there the charge −1 lies 0.57 eV higher, −2 lies 0.51 eV higher and −3 lies 0.20 eV higher with its hole self-trapped (and its self-interaction taken out).", "At a charge of −4, its 6 nearest S (at first 2.53 Å away) move about 0.1 Å outwards. At a charge of 0, one S atom nearby moves 2.1 Å towards the site, and then has 2 S at 2.07 to 2.10 Å. At a charge of +2, one S atom nearby moves 3.1 Å, into the empty site, and then has 3 S at 2.07 to 2.15 Å. At a charge of +4, one S atom nearby moves 2.8 Å, into the empty site, and then has 3 S at 2.01 to 2.19 Å, and 6 atoms have between them formed 4 S–S bonds of 2.01 to 2.19 Å.", "At a charge of −2 it or the atoms near it can rearrange, but the best such structure that was found misses being stable by 0.51 eV where it comes nearest: one S atom nearby moves 1.2 Å towards the site, and then has 1 S at 2.09 Å.", "These energies put the crystal 30 meV per atom above its competing phases of other formulas, which is within the functional's error, so it is taken as level with them, which narrows the chemical potentials' range or fixes them.", "The following capture's numbers are only for information, and aren't settled, since one of its two states is never stable. At a charge of −3 the defect can capture an electron from the conduction-band bottom, which frees 1.41 eV. The atoms then move, by 3.2 amu^½ Å in mass-weighted distance, and give 0.48 eV to phonons, so the emission peaks at 0.93 eV. Of that relaxation, 0.16 eV is the correction for the cell's size, mostly for the ions' polarisation beyond it. The motion and its forces are only those within the cell. By the forces that set off that motion, the phonons' mean energy is 27 meV, and so the Huang–Rhys factor is 18. That makes the band 0.27 eV wide at half its height in the cold, and 0.39 eV at 300 K. The two states' parabolas cross 0.45 eV up, which is the classical barrier to capture without light. Any error in HSE06's gap passes into these energies. This capture is at the level (−3/−4), 0.93 eV above the valence-band top and 1.41 eV below the conduction-band bottom. That isn't among the levels above, since the state at a charge of −3 misses being stable by 0.20 eV where it comes nearest. In that state the hole traps itself. 57% of its orbital is on one S, with 8% on another S nearby. The first S's bond to Hf, of 2.44 Å, lengthens by 0.15 Å, and its 3 bonds to Ca, of 2.74 to 3.09 Å, lengthen by between 0.07 and 0.19 Å.", "At a charge of −2 or above, the vacancy's holes can bond the anions around it in many ways. So further starting structures brought those anions together, or moved one towards the empty site. The most promising new structures, if any, were also relaxed in r²SCAN, and count where it finds them clearly lower. A still lower one isn't ruled out. That near the valence-band top, and at so high a charge, (+4/+2) may not lie in the gap at all, given the error of the correction for the cell's size.", "With the Fermi level at the valence-band top, the formation energy is 6.08 eV at a charge of −3. By these runs that charge is never stable.", "With the Fermi level less than 0.59 eV below the conduction-band bottom its energy is below zero, so it would form until it had pushed the Fermi level back.", "The size correction reaches 1.5 eV, so the energy at a charge of −4 is less sure. The level (+4/+2) lies inside r²SCAN's own valence band, and would leave the gap if it moved with that edge to HSE06's. At a charge of +2 and +4 it has in effect become S on Hf's site beside a vacancy of S. No barrier to that change was calculated, so a plain vacancy may persist, with other levels. Only the nearest neighbours are listed, so longer bonds may be left out."]}, "run_times": {"this_property": ["Our DFT code, r²SCAN single point (20 atoms, 24 k-points): 15 s on 4 vCPUs (AMD EPYC).", "Our DFT code, HSE06 single point with band energies (20 atoms, 24 k-points, bands at 4 k-points): 3.3 min on 16 vCPUs (AMD EPYC).", "Our DFT code, r²SCAN single point with band energies (20 atoms, 54 k-points, bands at 4 k-points): 21 s on 4 vCPUs (AMD EPYC).", "Our DFT code, r²SCAN DFPT Γ-point phonons, permittivity and Born charges with their ground state (20 atoms, 36 k-points, further k-points of its own for the field's response): 2.5 min on 16 vCPUs (AMD EPYC).", "pydefect, finite-size charge corrections, 73 runs: 1 to 5 s each on 4 vCPUs, summing to 2.7 min.", "Its runs, timed or not, include those on the perfect crystal, and any on an element, but not those behind its hull of competing phases."]}}